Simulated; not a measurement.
{"film": "amorphous InGaZnO₄", "defect": "one H in an oxygen vacancy", "method": "Plane-wave PAW DFT in VASP 6.6.1, with the potentials In_d, Ga_d_GW, Zn, O and H, at 450 eV, in a periodic amorphous cell of about 72 metal atoms, made self-consistent at the one k-point (¼, ¼, ¼). Each run begins with a rough one in PBEsol, which in a charged cell gives a BRMIX warning, as it starts from neutral atoms. Every run is a single point at a structure that r²SCAN relaxed in our DFT code, in a cell that a learned potential had quenched. A defect's structure is a minimum from a search about one site. It needn't be the lowest there, nor its charge the stable one. The cell has one defect for about 100 O, and a uniform background cancels any charge. Its O are matched to the perfect film's by the least movement, which also names any vacant site, and a distance from the defect is from the nearest of that site and its H. r²SCAN and LAK are meta-GGAs, and HSE06 is a screened hybrid. A quadrupole coupling, as NMR sees it, is C_Q = eQV_zz/h, where V_zz is the largest principal value in size of the electric field gradient at the nucleus, with the atoms at rest and no spin. η is that tensor's asymmetry, from 0 to 1, and near 1 the sign of C_Q means little. Q is 2.85783 for ²H, −25.58 for ¹⁷O, 772 for ¹¹⁵In, 107 for ⁷¹Ga and 122 for ⁶⁷Zn, in mb (Pyykkö, Mol. Phys. 116, 1328, 2018), the last good to 8%. The cores are frozen, so their polarisation is left out. The atoms described are any H, any hydroxyl's O, the nearest metal to any H on metal and, where electrons are trapped, the nearby metal or pair of metals whose spheres gain most s electrons in r²SCAN. Beside an H, those must also match the metals that hold the electrons in our DFT code. If that leaves no O or no metal, the most changed one is added, which is that within 4 Å whose 1s level the defect moves most, up or down. In, Ga and Zn count as bonded to O within 2.65, 2.35 and 2.5 Å, and to H within 2.45, 2.2 and 2.25, and H to O within 1.3.", "film's_making": "The film is modelled by 8 cubic, periodic and stoichiometric cells of 168 atoms, with no surface and no hydrogen of their own. A learned potential cooled each from a melt, at 10 K/ps from 1,900 to 700 K, at no pressure. r²SCAN relaxed the cells to zero pressure, though a cube keeps a shear stress of about 1 GPa, and aged them: it put a vacancy (neutral, and +2) or a proton at each O, or a hydride beside each metal atom, relaxed, undid that and relaxed again, and kept any form that was over 0.04 eV lower with no O–O or metal–metal bond. A wider search can still find lower ones. A sputtered or ALD film isn't made so, and its structure may differ.", "known_errors": "Against PySCF's r²SCAN with all electrons in 11 small molecules, the gradients at In, Ga and Zn were on average 10 to 12% too small with the usual potentials, and 2 to 4% with semicore ones, which free the next s and p shells. With either they were about 4% too small at O, and 3% too large at H. In four cells of amorphous InGaZnO₄, semicore potentials raised In's by 10%, Ga's by 9% and Zn's by 4%. No value here is corrected for that. In five defects' cells with the usual potentials, a cutoff of 600 eV or four k-points moved an element's in r²SCAN by under 1% on average. No larger cell was tried, and no second code has repeated a film.", "lab_check": "Against seven measured couplings of Zn, Ga and O in crystalline oxides and hydroxides, r²SCAN's median miss was 20%, which misses our bar of 15%, LAK's 20% and HSE06's 18%. r²SCAN's were 20 to 26% too small at three Ga, 43% at the one Zn, and up to 17% too large at three O. With semicore potentials, which we tried afterwards, its median miss was 18%. We found none at In or H, or in a film.", "series": "Quadrupole couplings: single H atoms in oxygen vacancies in amorphous InGaZnO₄", "cell": {"name": "cell 5, site 92", "atoms_with_no_defect": "In24 Ga24 Zn24 O96", "side_Å": 12.84, "film's_density_g/cm³": 5.84}, "charge": "−1", "hydrogen_is": "H on metal", "metals_about_the_vacant_site_in_the_perfect_film": "In3Ga", "atoms_within_4_Å_of_the_defect_or_described_below,_by_their_numbers_in_this_cell,_xyz_in_Å": "the vacant site: 2.98 0.43 -1.51; H 167: 0.00 0.00 0.00; Ga 32: 1.85 -0.49 -1.31; In 4: -1.19 -0.99 0.93; O 117: 2.08 0.94 0.03; Zn 62: 4.12 -0.91 -2.11; Ga 47: 2.85 2.53 -0.83; In 12: 0.52 1.65 1.44; In 23: -1.25 1.23 -1.57; O 76: 0.45 0.29 -2.39; O 152: -2.47 0.52 -0.04; O 77: 1.36 -2.30 -0.77; O 105: -0.80 2.66 0.06; O 135: 0.56 -1.82 2.03; O 165: -1.24 0.96 2.34; O 85: -1.86 -2.15 -0.86; O 113: 4.48 3.10 -1.34; O 139: 4.71 0.61 1.19; Zn 65: 3.02 -0.19 1.67; O 146: 1.44 3.30 -1.73; Ga 28: 1.00 0.60 -4.12; O 147: 2.06 2.04 -4.28; O 164: 5.96 -0.48 -2.84; O 83: 5.20 -2.11 -0.94; O 140: 3.62 -2.43 -3.30; O 142: 1.73 0.54 2.93; O 125: 4.94 1.86 -4.01; Zn 58: -2.49 2.11 1.32; Zn 66: -0.28 -3.47 -0.95; O 154: 3.07 3.25 0.88; Zn 53: 2.07 -2.89 1.10; O 98: -2.58 -1.55 2.39; Ga 31: 0.92 -1.06 3.66; Ga 42: -2.51 -1.65 -2.58; In 9: 5.69 -1.23 0.89", "about_this_form": ["A wider search in r²SCAN has since found a lower form at this site and charge.", "Its H is bonded as at charge +1, and metals nearby trap the two further electrons. Except in Ga-rich films with no In, such forms nearly always lie over their site's form at +1 in HSE06, even with the Fermi level at the conduction edge."], "nuclei": [{"nucleus": "²H of atom 167", "is": "an H on metal", "neighbours_(and_how_many_O_each_metal_has)": "In at 1.80 Å (5 O), In at 2.25 Å (5 O), In at 2.35 Å (5 O); nearest O at 2.28 and 2.45 Å", "C_Q_MHz": {"r²SCAN": 0.041, "LAK": 0.043, "HSE06": 0.042}, "η": {"r²SCAN": 0.13, "LAK": 0.13, "HSE06": 0.14}}, {"nucleus": "¹⁷O of atom 146", "is": "the most changed O within 4 Å", "neighbours_(and_how_many_O_each_metal_has)": "Ga at 1.84 Å (4 O), In at 2.12 Å (5 O), In at 2.16 Å (5 O)", "from_the_defect_Å": 3.27, "in_the_perfect_film": "Ga at 1.90 Å (4 O), In at 2.18 Å (5 O), In at 2.23 Å (6 O), In at 2.56 Å (6 O)", "moved_from_there_Å": 0.36, "in_the_perfect_film_in_r²SCAN": {"C_Q_MHz": -2.15, "η": 0.71}, "C_Q_MHz": {"r²SCAN": 5.13, "LAK": 4.73, "HSE06": 5.38}, "η": {"r²SCAN": 0.32, "LAK": 0.34, "HSE06": 0.31}}, {"nucleus": "¹¹⁵In of atom 4", "is": "the nearest metal to an H on metal", "neighbours": "O at 2.10, 2.20, 2.23, 2.24 and 2.41 Å; H at 1.80 Å; nearest metal Zn at 3.09 Å", "from_the_defect_Å": 1.8, "in_the_perfect_film": "O at 2.13, 2.17, 2.18, 2.21, 2.25 and 2.27 Å; nearest metal Zn at 3.05 Å", "moved_from_there_Å": 0.17, "in_the_perfect_film_in_r²SCAN": {"C_Q_MHz": 99, "η": 0.91}, "C_Q_MHz": {"r²SCAN": -290, "LAK": -291, "HSE06": -302}, "η": {"r²SCAN": 0.73, "LAK": 0.72, "HSE06": 0.73}}, {"nucleus": "⁷¹Ga of atom 32", "is": "a metal with a share of the trapped electrons", "neighbours": "O at 1.94, 1.95 and 1.97 Å; nearest metal Zn at 2.44 Å", "from_the_defect_Å": 1.47, "in_the_perfect_film": "O at 1.83, 1.83, 1.85 and 1.89 Å; nearest metal Zn at 3.04 Å", "moved_from_there_Å": 0.44, "s_electrons_gained_in_r²SCAN": 0.11, "in_the_perfect_film_in_r²SCAN": {"C_Q_MHz": -15.1, "η": 0.93}, "C_Q_MHz": {"r²SCAN": 15.6, "LAK": 16.2, "HSE06": 16.3}, "η": {"r²SCAN": 0.88, "LAK": 0.95, "HSE06": 0.92}}, {"nucleus": "⁶⁷Zn of atom 62", "is": "a metal with a share of the trapped electrons", "neighbours": "O at 1.99, 2.00 and 2.02 Å; nearest metal Ga at 2.44 Å", "from_the_defect_Å": 1.86, "in_the_perfect_film": "O at 1.93, 1.95, 1.96 and 1.96 Å; nearest metal Ga at 2.98 Å", "moved_from_there_Å": 0.23, "s_electrons_gained_in_r²SCAN": 0.08, "in_the_perfect_film_in_r²SCAN": {"C_Q_MHz": -13.5, "η": 0.57}, "C_Q_MHz": {"r²SCAN": -18.1, "LAK": -19.1, "HSE06": -19.9}, "η": {"r²SCAN": 0.48, "LAK": 0.46, "HSE06": 0.44}}], "other_atoms_within_4_Å": {"columns": "the atom (and its neighbours), its distance from the defect in Å, C_Q in MHz in the perfect film in r²SCAN, the same here in r²SCAN, LAK and HSE06, and η here in r²SCAN", "rows": ["O 117 (InGa2Zn, was In3Ga) 1.86 -2.23 4.18 4.02 4.26 0.29", "Ga 47 (4 O) 2.21 -13.4 24.4 24.5 25.3 0.64", "In 12 (5 O and 1 H, was 6 O) 2.25 -148 85 84 90 0.54", "In 23 (5 O and 1 H, was 6 O) 2.35 141 -183 -183 -196 0.70", "O 76 (InGa2) 2.45 5.73 6.29 5.86 6.52 0.34", "O 152 (In3Zn) 2.53 3.22 3.06 2.92 3.21 0.60", "O 77 (GaZn3) 2.78 -4.02 -3.33 -3.17 -3.37 0.70", "O 105 (In3Zn) 2.78 1.90 1.47 1.26 1.65 0.57", "O 135 (InGaZn) 2.78 5.83 5.24 4.94 5.41 0.28", "O 165 (In2Zn2) 2.81 2.57 3.92 3.65 4.01 0.45", "O 85 (InGaZn2) 2.97 -2.88 -2.54 -2.40 -2.68 0.85", "O 113 (In2Ga) 3.07 -4.78 -5.44 -5.10 -5.64 0.58", "O 139 (InGaZn) 3.21 5.81 -5.37 -5.01 -5.63 0.95", "Zn 65 (4 O) 3.24 42.7 30.6 31.2 31.1 0.29", "Ga 28 (4 O) 3.28 11.6 11.6 11.7 11.9 0.45", "O 147 (In2Ga) 3.34 5.18 5.37 4.95 5.62 0.52", "O 164 (InGaZn) 3.39 4.67 4.19 3.95 4.33 0.66", "O 83 (In2GaZn) 3.42 2.82 -2.16 -2.10 2.18 0.94", "O 140 (GaZn3) 3.43 -2.36 -2.38 -2.30 -2.51 0.78", "O 142 (In2GaZn) 3.44 -2.03 2.02 1.88 2.12 0.62", "O 125 (In2Ga) 3.48 5.09 5.41 5.08 5.59 0.51", "Zn 58 (5 O) 3.53 20.8 28.4 28.9 28.4 0.75", "Zn 66 (5 O) 3.60 11.1 17.7 18.2 17.8 0.31", "O 154 (Ga3, was InGa2) 3.70 3.62 4.51 4.30 4.65 0.34", "Zn 53 (5 O) 3.72 -7.4 -4.3 -4.3 4.2 0.89", "O 98 (InZn3) 3.85 0.94 1.39 1.33 1.43 0.65", "Ga 31 (4 O) 3.91 24.9 21.3 21.4 22.5 0.76", "Ga 42 (4 O) 3.96 17.3 -14.2 -14.2 -14.9 0.57", "In 9 (6 O) 3.98 -268 144 142 151 0.94"]}, "run_times": ["r²SCAN ground state, with core levels and field gradients, in VASP, 2 runs (168 atoms): 502 to 553 s each on 16 vCPUs (AMD EPYC).", "LAK ground state, with core levels and field gradients, in VASP (168 atoms): 1,235 s on 16 vCPUs (Intel Xeon).", "HSE06 ground state, with core levels and field gradients, in VASP (168 atoms): 3,671 s on 16 vCPUs (AMD EPYC)."]}